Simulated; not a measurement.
{"material": "Zn₀.₄₃₇₅Mg₀.₅₆₂₅S₀.₈₇₅Se₀.₁₂₅/Ge on Ge(110)", "family": "junctions between semiconductors of different families", "design": {"substrate": "Ge", "face": "110", "first": "Zn0.4375Mg0.5625S0.875Se0.125", "second": "Ge"}, "junction": "Zn₀.₄₃₇₅Mg₀.₅₆₂₅S₀.₈₇₅Se₀.₁₂₅/Ge on Ge(110)", "substrate": "Ge", "face": "110", "method": "VASP. Each layer is strained to the substrate's lattice and relaxed in r²SCAN+rVV10. Its band edges are HSE06's, plus the shift that spin–orbit coupling gives the valence edge in r²SCAN. A superlattice of the two, relaxed in r²SCAN, lines them up. An alloy's conduction edge is the centre of its lowest unfolded valley. Its valence edge comes from the centre of its cell's three top levels, split again by the standard three-band formula, with its parents' calculated splitting under this strain and the cell's own strength of spin–orbit coupling.", "check_against_measurements": {"summary": "Against 14 measured junctions between families, the barrier for holes missed by 0.38 eV on average and by up to 0.75. Ten have germanium or its tin alloy as one side, six of them from one laboratory, and all ten steps came out too large in size. Only two join a III–V to a II–VI, and both came out about 0.2 eV too small. The other two, with silicon and copper chloride, came out 0.6 eV too small, and silicon-rich layers were left out of these rules after that was seen. Ten were measured on (001), where the offset depends on the interface's make-up, and all were calculated on (110). Barriers for electrons missed by 0.34 on average, their changes were no better than predicting none, and the gaps weren't scored.", "properties": {"barrier for holes": {"bar": "missed, with values 0.38 eV off on average against a bar of 0.34, though its error in a change is 0.17 where predicting no change has 0.49", "least_change_taken_as_resolved": "0.65 eV"}}, "failed": {"barrier for electrons": "an error in a change of 0.34 eV, against a bar of 0.17 and 0.33 for predicting no change"}}, "limits": "The atoms are at rest and the interfaces abrupt. Each layer is taken as coherent and uniform, whether or not it could be grown so. This method's gaps are mostly too small, by up to about 0.3 eV in cubic III–V compounds, 0.5 in cubic II–VI ones and 0.9 in ZnO, so it can close a narrow gap that is really open. Real interfaces between families mix and dope each other, which is left out. Against the centre of the top levels in cells of 256 atoms, in r²SCAN without spin–orbit coupling, an alloy's valence edge was mostly within 0.04 eV, but up to 0.12 too low in alloys of very unlike anions, whose highest, partly localised level lay up to 0.18 above it. The small cell also mixes the valleys, so the conduction edge can lie 0.3 eV above the cell's lowest level, and is then uncertain by about 0.1.", "definition": "A barrier is the step in energy that a carrier meets in passing from the first layer into the second, as the mean of the superlattice's two interfaces. For electrons it is the second layer's conduction edge less the first's, and for holes the first layer's valence edge less the second's.", "barriers_eV": {"HSE06": {"electrons": -0.216, "holes": -2.527}, "HSE06 with spin–orbit coupling": {"electrons": -0.216, "holes": -2.601}}, "alignment_as_calculated": "of type I, with both carriers in the second layer, though its smaller barrier is near enough to zero for the method's error to change the type", "first_layer": {"material": "Zn0.4375Mg0.5625S0.875Se0.125", "cell": "one special quasirandom structure of 32 atoms", "unstrained_a_by_Vegards_law_A": 5.562, "mean_strain_in_plane_percent": 1.58, "strain_along_growth_axis_percent": -1.22, "mean_tensile_stress_in_plane_GPa": 1.9, "mean_bond_lengths_A": {"Mg–S": 2.454, "Mg–Se": 2.542, "Zn–S": 2.364, "Zn–Se": 2.452}, "band_gap_eV": {"HSE06": 3.555, "HSE06 with spin–orbit coupling": 3.534}, "HSE06_valleys_above_conduction_edge_eV": {"Γ": [0.0], "X": [0.79, 0.79, 0.77], "Δ": [0.97, 0.98, 0.94], "L": [1.31, 1.32, 1.57, 1.58]}, "splitting_of_top_two_valence_bands_from_its_parents_under_this_strain_eV": 0.12, "small_cells_own_highest_level_above_the_valence_edge_eV": 0.015, "structure_before_relaxing": {"cell_A": [[7.99, 0.0, 0.0], [0.0, 11.3, 0.0], [0.0, 0.0, 7.792]], "symbols": ["Zn", "S", "Zn", "S", "Zn", "Se", "Mg", "S", "Zn", "S", "Zn", "S", "Mg", "S", "Mg", "S", "Zn", "S", "Mg", "Se", "Mg", "S", "Mg", "S", "Mg", "S", "Zn", "S", "Mg", "S", "Mg", "S"], "positions_A": [[0.0, 0.0, 0.974], [0.0, 1.412, 2.922], [1.998, 2.825, 2.922], [1.998, 4.238, 0.974], [0.0, 0.0, 4.87], [0.0, 1.412, 6.818], [1.998, 2.825, 6.818], [1.998, 4.238, 4.87], [0.0, 5.65, 0.974], [0.0, 7.062, 2.922], [1.998, 8.475, 2.922], [1.998, 9.888, 0.974], [0.0, 5.65, 4.87], [0.0, 7.062, 6.818], [1.998, 8.475, 6.818], [1.998, 9.888, 4.87], [3.995, 0.0, 0.974], [3.995, 1.412, 2.922], [5.993, 2.825, 2.922], [5.993, 4.238, 0.974], [3.995, 0.0, 4.87], [3.995, 1.412, 6.818], [5.993, 2.825, 6.818], [5.993, 4.238, 4.87], [3.995, 5.65, 0.974], [3.995, 7.062, 2.922], [5.993, 8.475, 2.922], [5.993, 9.888, 0.974], [3.995, 5.65, 4.87], [3.995, 7.062, 6.818], [5.993, 8.475, 6.818], [5.993, 9.888, 4.87]]}, "structure_after_relaxing": {"cell_A": [[7.99, 0.0, 0.0], [0.0, 11.3, 0.0], [0.0, 0.0, 7.77]], "symbols": ["Zn", "S", "Zn", "S", "Zn", "Se", "Mg", "S", "Zn", "S", "Zn", "S", "Mg", "S", "Mg", "S", "Zn", "S", "Mg", "Se", "Mg", "S", "Mg", "S", "Mg", "S", "Zn", "S", "Mg", "S", "Mg", "S"], "positions_A": [[0.015, -0.078, 1.063], [0.067, 1.357, 2.922], [1.969, 2.784, 2.889], [1.941, 4.263, 1.035], [0.025, -0.103, 4.763], [0.007, 1.274, 6.791], [2.039, 2.815, 6.805], [2.011, 4.203, 4.779], [0.069, 5.717, 0.997], [0.008, 7.166, 2.859], [1.974, 8.509, 2.894], [2.002, 9.934, 1.033], [0.003, 5.634, 4.808], [0.034, 7.04, 6.831], [1.994, 8.5, 6.815], [1.943, 9.864, 4.794], [3.97, -0.028, 1.005], [3.911, 1.417, 2.859], [5.997, 2.714, 2.966], [6.035, 4.327, 1.013], [3.982, -0.072, 4.802], [3.975, 1.31, 6.837], [5.937, 2.762, 6.794], [5.976, 4.24, 4.858], [3.914, 5.744, 1.022], [3.987, 7.247, 2.934], [6.013, 8.51, 2.886], [5.982, 9.964, 1.042], [3.994, 5.678, 4.821], [4.004, 7.127, 6.791], [6.045, 8.498, 6.826], [6.059, 9.884, 4.789]]}}, "second_layer": {"material": "Ge", "cell": "four atoms", "unstrained_a_by_Vegards_law_A": 5.65, "mean_strain_in_plane_percent": 0.0, "strain_along_growth_axis_percent": -0.0, "mean_tensile_stress_in_plane_GPa": -0.1, "mean_bond_lengths_A": {"Ge–Ge": 2.447}, "band_gap_eV": {"HSE06": 0.812, "HSE06 with spin–orbit coupling": 0.716}, "HSE06_valleys_above_conduction_edge_eV": {"L": [-0.0, -0.0, 0.0, 0.0], "Γ": [0.09], "Δ": [0.24, 0.24, 0.24], "X": [0.44, 0.44, 0.44]}, "r2SCAN_splitting_of_top_two_valence_bands_eV": 0.0, "structure_before_relaxing": {"cell_A": [[3.995, 0.0, 0.0], [0.0, 5.65, 0.0], [0.0, 0.0, 3.995]], "symbols": ["Ge", "Ge", "Ge", "Ge"], "positions_A": [[0.0, 0.0, 0.999], [0.0, 1.412, 2.996], [1.998, 2.825, 2.996], [1.998, 4.238, 0.999]]}, "structure_after_relaxing": {"cell_A": [[3.995, 0.0, 0.0], [0.0, 5.65, 0.0], [0.0, 0.0, 3.995]], "symbols": ["Ge", "Ge", "Ge", "Ge"], "positions_A": [[0.0, 0.0, 0.999], [0.0, 1.412, 2.996], [1.998, 2.825, 2.996], [1.998, 4.238, 0.999]]}}, "superlattice_before_relaxing": {"cell_A": [[7.99, 0.0, 0.0], [0.0, 11.3, 0.0], [0.0, 0.0, 31.521]], "symbols": ["Zn", "S", "Zn", "S", "Zn", "Se", "Mg", "S", "Zn", "S", "Zn", "S", "Mg", "S", "Mg", "S", "Zn", "S", "Mg", "Se", "Mg", "S", "Mg", "S", "Mg", "S", "Zn", "S", "Mg", "S", "Mg", "S", "Zn", "S", "Zn", "S", "Zn", "Se", "Mg", "S", "Zn", "S", "Zn", "S", "Mg", "S", "Mg", "S", "Zn", "S", "Mg", "Se", "Mg", "S", "Mg", "S", "Mg", "S", "Zn", "S", "Mg", "S", "Mg", "S", "Ge", "Ge", "Ge", "Ge", "Ge", "Ge", "Ge", "Ge", "Ge", "Ge", "Ge", "Ge", "Ge", "Ge", "Ge", "Ge", "Ge", "Ge", "Ge", "Ge", "Ge", "Ge", "Ge", "Ge", "Ge", "Ge", "Ge", "Ge", "Ge", "Ge", "Ge", "Ge", "Ge", "Ge", "Ge", "Ge", "Ge", "Ge", "Ge", "Ge", "Ge", "Ge", "Ge", "Ge", "Ge", "Ge", "Ge", "Ge", "Ge", "Ge", "Ge", "Ge", "Ge", "Ge", "Ge", "Ge", "Ge", "Ge", "Ge", "Ge", "Ge", "Ge", "Ge", "Ge"], "positions_A": [[0.015, 11.222, 1.063], [0.067, 1.357, 2.922], [1.969, 2.784, 2.889], [1.941, 4.263, 1.035], [0.025, 11.197, 4.763], [0.007, 1.274, 6.791], [2.039, 2.815, 6.805], [2.011, 4.203, 4.779], [0.069, 5.717, 0.997], [0.008, 7.166, 2.859], [1.974, 8.509, 2.894], [2.002, 9.934, 1.033], [0.003, 5.634, 4.808], [0.034, 7.04, 6.831], [1.994, 8.5, 6.815], [1.943, 9.864, 4.794], [3.97, 11.272, 1.005], [3.911, 1.417, 2.859], [5.997, 2.714, 2.966], [6.035, 4.327, 1.013], [3.982, 11.228, 4.802], [3.975, 1.31, 6.837], [5.937, 2.762, 6.794], [5.976, 4.24, 4.858], [3.914, 5.744, 1.022], [3.987, 7.247, 2.934], [6.013, 8.51, 2.886], [5.982, 9.964, 1.042], [3.994, 5.678, 4.821], [4.004, 7.127, 6.791], [6.045, 8.498, 6.826], [6.059, 9.884, 4.789], [0.015, 11.222, 8.833], [0.067, 1.357, 10.692], [1.969, 2.784, 10.659], [1.941, 4.263, 8.805], [0.025, 11.197, 12.533], [0.007, 1.274, 14.561], [2.039, 2.815, 14.576], [2.011, 4.203, 12.549], [0.069, 5.717, 8.767], [0.008, 7.166, 10.629], [1.974, 8.509, 10.664], [2.002, 9.934, 8.803], [0.003, 5.634, 12.578], [0.034, 7.04, 14.602], [1.994, 8.5, 14.586], [1.943, 9.864, 12.564], [3.97, 11.272, 8.775], [3.911, 1.417, 10.629], [5.997, 2.714, 10.736], [6.035, 4.327, 8.784], [3.982, 11.228, 12.572], [3.975, 1.31, 14.607], [5.937, 2.762, 14.565], [5.976, 4.24, 12.628], [3.914, 5.744, 8.792], [3.987, 7.247, 10.704], [6.013, 8.51, 10.656], [5.982, 9.964, 8.812], [3.994, 5.678, 12.591], [4.004, 7.127, 14.561], [6.045, 8.498, 14.596], [6.059, 9.884, 12.559], [7.99, 0.0, 16.539], [7.99, 1.412, 18.537], [1.998, 2.825, 18.537], [1.998, 4.238, 16.539], [7.99, 0.0, 20.534], [7.99, 1.412, 22.532], [1.998, 2.825, 22.532], [1.998, 4.238, 20.534], [7.99, 0.0, 24.529], [7.99, 1.412, 26.527], [1.998, 2.825, 26.527], [1.998, 4.238, 24.529], [7.99, 0.0, 28.525], [7.99, 1.412, 30.522], [1.998, 2.825, 30.522], [1.998, 4.238, 28.525], [7.99, 5.65, 16.539], [7.99, 7.062, 18.537], [1.998, 8.475, 18.537], [1.998, 9.888, 16.539], [7.99, 5.65, 20.534], [7.99, 7.062, 22.532], [1.998, 8.475, 22.532], [1.998, 9.888, 20.534], [7.99, 5.65, 24.529], [7.99, 7.062, 26.527], [1.998, 8.475, 26.527], [1.998, 9.888, 24.529], [7.99, 5.65, 28.525], [7.99, 7.062, 30.522], [1.998, 8.475, 30.522], [1.998, 9.888, 28.525], [3.995, 0.0, 16.539], [3.995, 1.412, 18.537], [5.993, 2.825, 18.537], [5.993, 4.238, 16.539], [3.995, 0.0, 20.534], [3.995, 1.412, 22.532], [5.993, 2.825, 22.532], [5.993, 4.238, 20.534], [3.995, 0.0, 24.529], [3.995, 1.412, 26.527], [5.993, 2.825, 26.527], [5.993, 4.238, 24.529], [3.995, 0.0, 28.525], [3.995, 1.412, 30.522], [5.993, 2.825, 30.522], [5.993, 4.238, 28.525], [3.995, 5.65, 16.539], [3.995, 7.062, 18.537], [5.993, 8.475, 18.537], [5.993, 9.888, 16.539], [3.995, 5.65, 20.534], [3.995, 7.062, 22.532], [5.993, 8.475, 22.532], [5.993, 9.888, 20.534], [3.995, 5.65, 24.529], [3.995, 7.062, 26.527], [5.993, 8.475, 26.527], [5.993, 9.888, 24.529], [3.995, 5.65, 28.525], [3.995, 7.062, 30.522], [5.993, 8.475, 30.522], [5.993, 9.888, 28.525]]}, "superlattice_after_relaxing": {"cell_A": [[7.99, 0.0, 0.0], [0.0, 11.3, 0.0], [0.0, 0.0, 31.521]], "symbols": ["Zn", "S", "Zn", "S", "Zn", "Se", "Mg", "S", "Zn", "S", "Zn", "S", "Mg", "S", "Mg", "S", "Zn", "S", "Mg", "Se", "Mg", "S", "Mg", "S", "Mg", "S", "Zn", "S", "Mg", "S", "Mg", "S", "Zn", "S", "Zn", "S", "Zn", "Se", "Mg", "S", "Zn", "S", "Zn", "S", "Mg", "S", "Mg", "S", "Zn", "S", "Mg", "Se", "Mg", "S", "Mg", "S", "Mg", "S", "Zn", "S", "Mg", "S", "Mg", "S", "Ge", "Ge", "Ge", "Ge", "Ge", "Ge", "Ge", "Ge", "Ge", "Ge", "Ge", "Ge", "Ge", "Ge", "Ge", "Ge", "Ge", "Ge", "Ge", "Ge", "Ge", "Ge", "Ge", "Ge", "Ge", "Ge", "Ge", "Ge", "Ge", "Ge", "Ge", "Ge", "Ge", "Ge", "Ge", "Ge", "Ge", "Ge", "Ge", "Ge", "Ge", "Ge", "Ge", "Ge", "Ge", "Ge", "Ge", "Ge", "Ge", "Ge", "Ge", "Ge", "Ge", "Ge", "Ge", "Ge", "Ge", "Ge", "Ge", "Ge", "Ge", "Ge", "Ge", "Ge"], "positions_A": [[0.018, 11.198, 0.938], [0.069, 1.148, 2.953], [1.97, 2.543, 2.909], [1.907, 4.061, 1.061], [0.024, 10.984, 4.765], [0.007, 1.081, 6.777], [2.038, 2.613, 6.771], [2.013, 4.015, 4.76], [0.088, 5.656, 0.957], [0.01, 6.981, 2.918], [1.974, 8.309, 2.854], [1.997, 9.795, 0.99], [0.008, 5.437, 4.823], [0.02, 6.847, 6.822], [1.977, 8.292, 6.77], [1.949, 9.665, 4.761], [3.977, 11.205, 0.949], [3.923, 1.221, 2.924], [6.013, 2.489, 2.931], [6.064, 4.165, 1.0], [3.978, 11.027, 4.831], [3.981, 1.127, 6.836], [5.943, 2.573, 6.72], [5.977, 4.056, 4.791], [3.891, 5.538, 1.082], [3.99, 7.055, 2.975], [6.019, 8.306, 2.855], [5.995, 9.812, 1.013], [3.988, 5.482, 4.838], [3.989, 6.927, 6.793], [6.025, 8.287, 6.78], [6.049, 9.687, 4.759], [0.02, 11.012, 8.804], [0.074, 1.144, 10.665], [1.979, 2.571, 10.578], [1.948, 4.064, 8.747], [0.026, 10.967, 12.497], [0.001, 1.17, 14.475], [2.059, 2.686, 14.464], [2.009, 4.016, 12.425], [0.072, 5.511, 8.74], [0.011, 6.96, 10.6], [1.98, 8.3, 10.603], [2.009, 9.727, 8.752], [0.005, 5.415, 12.526], [-0.001, 6.845, 14.551], [1.98, 8.291, 14.527], [1.949, 9.646, 12.501], [3.976, 11.07, 8.756], [3.921, 1.205, 10.615], [6.009, 2.502, 10.652], [6.038, 4.12, 8.716], [3.978, 11.014, 12.555], [3.994, 1.185, 14.55], [5.931, 2.684, 14.515], [5.979, 4.052, 12.515], [3.92, 5.535, 8.775], [3.992, 7.033, 10.696], [6.014, 8.299, 10.583], [5.985, 9.755, 8.752], [3.989, 5.448, 12.564], [3.998, 6.882, 14.575], [6.014, 8.307, 14.496], [6.049, 9.682, 12.469], [7.989, 0.037, 16.717], [7.99, 1.666, 18.553], [1.998, 3.078, 18.568], [2.007, 4.334, 16.474], [7.991, 0.226, 20.546], [7.99, 1.63, 22.55], [1.996, 3.042, 22.582], [1.995, 4.454, 20.584], [7.99, 0.216, 24.547], [7.987, 1.642, 26.53], [2.001, 3.045, 26.588], [1.998, 4.457, 24.58], [7.989, 0.231, 28.514], [7.987, 1.454, 30.614], [1.982, 2.886, 30.499], [2.002, 4.467, 28.598], [7.992, 5.719, 16.677], [7.991, 7.314, 18.552], [2.001, 8.722, 18.594], [2.002, 9.967, 16.503], [7.99, 5.869, 20.543], [7.991, 7.286, 22.544], [1.997, 8.7, 22.58], [1.996, 10.113, 20.59], [7.991, 5.869, 24.541], [7.988, 7.267, 26.545], [1.999, 8.676, 26.576], [1.997, 10.101, 24.582], [7.988, 5.877, 28.557], [8.015, 7.177, 30.622], [2.008, 8.597, 30.453], [1.993, 10.132, 28.548], [3.995, 0.067, 16.686], [3.996, 1.667, 18.55], [5.993, 3.079, 18.583], [5.986, 4.336, 16.499], [3.995, 0.222, 20.541], [3.994, 1.631, 22.546], [5.993, 3.041, 22.578], [5.994, 4.456, 20.59], [3.994, 0.215, 24.545], [3.998, 1.632, 26.537], [5.989, 3.052, 26.557], [5.991, 4.462, 24.562], [3.995, 0.231, 28.534], [3.988, 1.472, 30.633], [5.997, 2.861, 30.423], [5.987, 4.461, 28.56], [3.996, 5.738, 16.691], [3.994, 7.313, 18.57], [5.988, 8.72, 18.589], [5.987, 9.964, 16.494], [3.994, 5.863, 20.551], [3.993, 7.288, 22.544], [5.993, 8.698, 22.583], [5.994, 10.112, 20.588], [3.994, 5.871, 24.536], [3.995, 7.263, 26.539], [5.99, 8.68, 26.586], [5.992, 10.102, 24.587], [3.997, 5.896, 28.562], [3.983, 7.183, 30.633], [5.994, 8.571, 30.498], [5.997, 10.115, 28.579]]}, "run_times": ["r²SCAN+rVV10 relaxation of a strained layer in VASP, 2 runs (4 to 32 atoms): 65 to 2,836 s each on 16 vCPUs (Intel Xeon).", "r²SCAN and HSE06 levels of a strained layer in VASP, 2 runs (4 to 32 atoms): 246 to 1,211 s each on 16 vCPUs (Intel Xeon).", "r²SCAN levels of a strained layer, without and with spin–orbit coupling, in VASP, 2 runs (4 to 32 atoms): 62 to 628 s each on 16 vCPUs (Intel Xeon).", "r²SCAN relaxation of the superlattice in VASP (128 atoms): 4,128 s on 60 vCPUs (Intel Xeon)."]}